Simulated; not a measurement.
{"formula": "AlAsO4", "space_group": "P3_121", "property": "Seebeck coefficient against doping and temperature", "of": {"carriers": "holes"}, "method": {"name": "Boltzmann equation at a constant relaxation time, on HSE06's bands with spin–orbit coupling, as our own script fitted them to its levels and r²SCAN's", "program": "The DFT code and BoltzTraP2 26.3.1", "known_error": "In our only tests with gaps over 1 eV in r²SCAN, on three oxides and TiCoSb, whose gaps reach 2.2 eV, it fell short of all 14 measured coefficients, typically by a third. Our checks add no k-points between the lines that a note describes, so a value can occasionally be off by several times what they show, above all where many bands cross near an edge, as in a supercell."}, "notes": ["Each mass is that of one parabolic band with as many holes and the same conductivity or Seebeck coefficient.", "The values without an axis are for grains of all orientations side by side.", "While one sign of carrier conducts, the coefficient depends on how the relaxation time changes with energy, and not on its length. The second set of values has scattering in proportion to the density of states, which in doped crystals missed measurements by more, nearly always falling short, and sometimes had the wrong sign.", "Doping only moves the Fermi level in the static crystal's bands, which is crude at 10²¹ per cm³. Phonon drag and polarons are left out, and whether the crystal can be so doped or so heated isn't calculated.", "The remaining notes are on the crystal's structure and ground state.", "The gap in r²SCAN is typically 20 to 30% too narrow, by our tests."], "caution": "Some of these results are doubtful; see the notes after them.", "structure": {"cell": {"a": 5.039, "c": 11.272}, "sites": [["Al", "3a", 0.458, 0, "1/3"], ["As", "3b", 0.456, 0, "5/6"], ["O", "6c", 0.1094, 0.7024, 0.2807], ["O", "6c", 0.1185, 0.7143, 0.7864]], "relaxed_in": "r²SCAN", "starting_structure": "a measured one from the Crystallography Open Database"}, "values": {"net_doping_per_cm3": [1e+18, 1e+19, 1e+20, 1e+21], "seebeck_coefficient_microvolt_per_K": {"300 K": [794, 596, 398, 202], "600 K": [859, 661, 462, 265], "900 K": [897, 698, 500, 302]}, "seebeck_coefficient_with_scattering_by_density_of_states_microvolt_per_K": {"300 K": [748, 550, 353, 167], "600 K": [852, 654, 456, 263], "900 K": [905, 706, 508, 312]}, "seebeck_coefficient_by_axis_microvolt_per_K": {"a": {"300 K": [823, 625, 427, 233], "600 K": [880, 681, 483, 284], "900 K": [901, 703, 504, 305]}, "c": {"300 K": [779, 581, 382, 184], "600 K": [844, 645, 447, 250], "900 K": [893, 695, 496, 300]}}, "conductivity_over_relaxation_time_1e18_per_ohm_m_s": {"300 K": [0.0034, 0.034, 0.33, 3.0], "600 K": [0.0022, 0.022, 0.22, 2.1], "900 K": [0.0018, 0.018, 0.18, 1.7]}, "conductivity_over_relaxation_time_by_axis_1e18_per_ohm_m_s": {"a": {"300 K": [0.0017, 0.017, 0.17, 1.6], "600 K": [0.0014, 0.014, 0.14, 1.4], "900 K": [0.0012, 0.012, 0.12, 1.2]}, "c": {"300 K": [0.0067, 0.066, 0.66, 5.9], "600 K": [0.0037, 0.037, 0.37, 3.5], "900 K": [0.0029, 0.029, 0.29, 2.8]}}, "fermi_level_below_the_valence_band_top_eV": {"300 K": [-0.19, -0.13, -0.07, 0.0], "600 K": [-0.43, -0.31, -0.19, -0.06], "900 K": [-0.68, -0.5, -0.32, -0.14]}, "conductivity_mass_in_electron_masses": {"300 K": [8.4, 8.4, 8.5, 9.3], "600 K": [13, 13, 13, 14], "900 K": [16, 16, 16, 16]}, "seebeck_mass_in_electron_masses": {"300 K": [10, 10, 10, 9.7], "600 K": [8.5, 8.5, 8.5, 8.3], "900 K": [7.6, 7.6, 7.6, 7.4]}, "highest_power_factor_over_relaxation_time_1e10_W_per_m_K2_s": {"300 K": 12, "600 K": 14, "900 K": 16}, "doping_at_that_power_factor_per_cm3": {"300 K": 1e+21, "600 K": 1e+21, "900 K": 1e+21}, "seebeck_coefficient_at_that_power_factor_microvolt_per_K": {"300 K": 202, "600 K": 265, "900 K": 302}, "gap_of_these_bands_eV": 6.28}, "ground_state": {"method": "r²SCAN", "program": "dft", "energy_above_hull_meV_per_atom": 0, "magnetic_order": "none"}, "notes_on_the_results": {"notes": ["The holes are so heavy that they may hop rather than move in bands, which the calculation assumes.", "The bands are r²SCAN's, corrected by a fit to HSE06's own levels at 37 k-points. Near the edges the fit misses a point that is left out of it by about 3 meV, on average.", "The bands have a gap of 6.28 eV, against a gap of 5.02 eV in r²SCAN with spin–orbit coupling.", "Within 0.3 eV of their top, the valence bands have maxima at K (2 valleys), at Γ (one valley, 0.07 eV lower), at M (3 valleys, 0.07 eV lower), at A (one valley, 0.12 eV lower) and further off at other points. Valleys with a barrier of under 15 meV between them count as one. Where two bands cross, the interpolation can make the crossing look like a valley.", "The sums count the calculated bands' states within 1.2 eV of the band edges, with BoltzTraP2's limit on the Fermi function's argument (fd._FD_XMAX) set to 60. For the second set, our script finds the mean squared velocity at each energy in bins of 0.005 meV, on up to eight randomly shifted k-meshes.", "BoltzTraP2 interpolated the bands from 217 k-points that symmetry leaves distinct, and misses further points near the edges by about 1 meV. The crystal's lattice planes lie up to 11.3 Å apart, so each k-point near a band edge was put on a line of 12 across the zone, at right angles to those planes. As a check, the sums were repeated with lines of half as many, and with a Fourier series that is smoother from one line to the next, each time with other random shifts. That changes the given tables of Seebeck coefficients and conductivities by 3% or less, with a coefficient's size taken as at least 86 μV/K and at most 500.", "The highest power factor is sought among the dopings of 10¹⁷ to 10²¹ per cm³ that give the coefficient the carriers' own sign, and leave the Fermi level within 0.5 eV of the gap. At 300, 600 and 900 K it is still rising at one of those limits."]}, "run_times": {"this_property": ["r²SCAN+SOC single point with band energies, 8 runs (18 atoms, 50 k-points): from 12 s (bands at 9 k-points) to 1.8 min (bands at 75 k-points) on 16 vCPUs, summing to 5.5 min.", "Gaussian-process model of a hybrid's correction to the bands, 3 runs: 1 to 2 s each on 4 vCPUs, summing to 4 s.", "HSE06+SOC single point with band energies, 3 runs (18 atoms, 36 k-points, light settings): from 2.0 min (bands at 9 k-points) to 3.1 min (bands at 12 k-points) on 32 vCPUs (AMD EPYC), summing to 7.8 min.", "BoltzTraP2, band interpolation and Boltzmann transport, 3 runs (18 atoms, 34 bands): from 39 s (142 irreducible k-points) to 61 s (217 irreducible k-points) on 4 vCPUs (AMD EPYC), summing to 2.4 min.", "BoltzTraP2, band interpolation and search for valleys (18 atoms, 34 bands, 73 irreducible k-points): 4 s on 4 vCPUs (AMD EPYC).", "Together these used 5.8 vCPU-hours."]}}